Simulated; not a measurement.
{"formula": "LaIr2In5", "space_group": "Immm", "property": "Mössbauer parameters", "of": {"nucleus": "193Ir"}, "method": {"name": "r²SCAN", "program": "dft", "known_error": "These runs use's own PAW data, which differ from the ground state's."}, "notes": ["Spin–orbit coupling is left out, which can move the gradients at and beside Ir and In. In our tests it moved some heavy elements' by next to nothing, and Bi's in Bi₂Se₃ by over half."], "values": {"sites": {"Ir": {"isomer_shift_mm_per_s": -0.04, "quadrupole_splitting_mm_per_s": 1.18, "Vzz_1e21_V_per_m2": 7.66, "asymmetry": 0.01, "Vzz_axis": "along a"}}}, "structure": {"cell": {"a": 4.252, "b": 8.216, "c": 10.358}, "sites": [["La", "2a", 0, 0, 0], ["Ir", "4j", 0.5, 0, 0.2446], ["In", "2d", 0.5, 0, 0.5], ["In", "8l", 0, 0.192, 0.3443]], "relaxed_in": "r²SCAN", "starting_structure": "a calculated one from the Alexandria database"}, "ground_state": {"method": "r²SCAN", "program": "dft", "energy_above_hull_meV_per_atom": 42, "magnetic_order": "none"}, "notes_on_the_results": {"notes": ["The parameters are for atoms at rest. Velocities are for the γ ray of 73 keV. The splitting has the sign of eQVzz, for the ground level's tabulated quadrupole moment Q of +751 mb (Stone, IAEA, INDC(NDS)-0833, 2021).", "By Löwdin's projections in the DFT code, Ir's d orbitals hold 8.25 electrons, and dxy + dx²−y² − (dxz + dyz)/2 − dz² is −0.05, with z along the axis of Vzz. These counts move charge from anions to cations, so they compare only between sites with like neighbours, and to about 0.03 electron. A positive imbalance makes Vzz more positive, but uneven p orbitals, which aren't counted, often outweigh it.", "The isomer shift is against Ir metal, from the density at the nucleus by a straight line that is fitted to the measured shifts of 7 sites. So few sites make the known error itself unsure, and five of them are complex ions, which we calculated in salts of our own choice."]}, "run_times": {"this_property": ["r²SCAN single point with electric field gradients (8 atoms, 2,304 k-points): 3.6 min on 4 vCPUs (Intel Xeon).", "r²SCAN single point with electric field gradients on a coarser k-mesh as a check (8 atoms, 1,080 k-points): 84 s on 4 vCPUs (Intel Xeon).", "r²SCAN single point (8 atoms, 540 k-points): 26 s on 4 vCPUs (AMD EPYC).", "Together these used 22 vCPU-minutes."]}}